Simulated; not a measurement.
{"film": "amorphous In–Ga–Zn oxide (In:Ga:Zn = 4:1:1)", "defect": "two H in an oxygen vacancy", "method": "Plane-wave PAW DFT in VASP 6.6.1, with the potentials In_d, Ga_d_GW, Zn, O and H, at 450 eV, in a periodic amorphous cell of about 72 metal atoms, made self-consistent at the one k-point (¼, ¼, ¼). Each run begins with a rough one in PBEsol, which in a charged cell gives a BRMIX warning, as it starts from neutral atoms. Every run is a single point at a structure that r²SCAN relaxed in our DFT code, in a cell that a learned potential had quenched. A defect's structure is a minimum from a search about one site. It needn't be the lowest there, nor its charge the stable one. The cell has one defect for about 100 O, and a uniform background cancels any charge. Its O are matched to the perfect film's by the least movement, which also names any vacant site, and a distance from the defect is from the nearest of that site and its H. r²SCAN and LAK are meta-GGAs, and HSE06 is a screened hybrid. A shift is a core electron's binding energy, as XPS sees it, less its element's mean in the perfect cell. An initial-state shift has no hole, and is that of the depth of r²SCAN's 1s level, for the metals too. A shift with the hole comes from the cost in total energy of taking an electron from one atom's O 1s, In 3d, Ga 2p or Zn 2p shell and out of the cell, while the valence electrons relax, without spin, and the atoms and the other core electrons are held. That cost less the 1s level's depth is set against its mean over eight O, or two atoms of that metal, drawn at random from the perfect cell, and the difference is added to the initial-state shift. A defect's cell is aligned with the perfect one on the levels of the half of the atoms that lie furthest from the defect. The atoms described are any hydroxyl's O, the nearest metal to any H on metal and, where electrons are trapped, the nearby metal or pair of metals whose spheres gain most s electrons in r²SCAN. Beside an H, those must also match the metals that hold the electrons in our DFT code. If that leaves no O or no metal, the most changed one is added, which is that within 4 Å whose 1s level the defect moves most, up or down. In, Ga and Zn count as bonded to O within 2.65, 2.35 and 2.5 Å, and to H within 2.45, 2.2 and 2.25, and H to O within 1.3.", "film's_making": "The film is modelled by 7 cubic, periodic and stoichiometric cells of 174 atoms, with no surface and no hydrogen of their own. A learned potential cooled each from a melt, at 10 K/ps from 1,900 to 700 K, at no pressure. 1 more of this film's cells was dropped for beginning to crystallise. r²SCAN relaxed the cells to zero pressure, though a cube keeps a shear stress of about 1 GPa, and aged them: it put a vacancy (neutral, and +2) or a proton at each O, or a hydride beside each metal atom, relaxed, undid that and relaxed again, and kept any form that was over 0.04 eV lower with no O–O or metal–metal bond. A wider search can still find lower ones. A sputtered or ALD film isn't made so, and its structure may differ.", "known_errors": "An initial-state shift can have the wrong sign beside a defect: in our first 450 or so defects, r²SCAN's hole added 0.4 to 1.0 eV at a hydroxyl, and took 0.3 to 1.0 eV from a metal with trapped electrons, 0.2 ± 0.1 from a hydride's metal and 0.1 ± 0.2 from an O beside a vacancy. Beside a charged defect that was alone, with no free carriers, the shifts would be roughly 0.2 eV higher for each positive charge and lower for each negative one, which can be 100% of them, and that isn't added. The few drawn atoms leave the zero of the shifts with a hole unsure by about 0.04 eV, or 8% of a shift of 0.5 eV. In five defects' cells, a cutoff of 600 eV or four k-points moved r²SCAN's shifts by at most 0.01 eV, or 2% of their mean size. Between gases, such shifts were within about 5% of those of PySCF with all electrons, though each metal had only two or three gases. No larger cell was tried, and no second code has repeated a film.", "lab_check": "Against hydroxyls' measured O 1s shifts in eight crystalline hydroxides and oxyhydroxides, r²SCAN's were 14% (0.16 eV) off on average, mostly too small, which passes our bar of 25%. LAK's and HSE06's were 12% off. In amorphous InGaZnO₄, ZnGa₂O₄ and ZnAl₂O₄, seven separations of O 1s from a metal's line, less the same in that metal's own oxide, were 92% (0.23 eV) off in r²SCAN, which misses that bar, though the sources themselves scatter by 0.1 to 0.3 eV. The shifts of metal–metal bonds in GaSe and InSe had the right sign and were 33% too small, but are too few for a test. No shift at a vacancy or a hydride was checked.", "series": "XPS shifts: pairs of H in oxygen vacancies in amorphous In–Ga–Zn oxide (In:Ga:Zn = 4:1:1)", "cell": {"name": "cell 6, site 86", "atoms_with_no_defect": "In48 Ga12 Zn12 O102", "side_Å": 13.17, "film's_density_g/cm³": 6.37}, "charge": "0", "hydrogen_is": "two H on metals", "metals_about_the_vacant_site_in_the_perfect_film": "In3Zn", "atoms_within_4_Å_of_the_defect_or_described_below,_by_their_numbers_in_this_cell,_xyz_in_Å": "the vacant site: -0.56 1.05 -0.28; H 173: 0.00 0.00 0.00; H 174: -1.20 1.71 -0.02; Zn 62: -0.96 -1.06 -0.81; In 46: -0.47 2.72 1.33; In 13: -1.16 2.53 -1.76; In 39: 1.66 0.37 -1.17; Ga 53: 1.62 0.13 1.86; O 162: 0.34 -0.87 -2.38; O 124: -3.34 2.38 -1.37; O 164: 2.07 1.52 0.54; O 73: -0.16 4.13 -0.26; O 110: 2.36 -1.11 0.48; O 161: 0.92 2.21 -2.28; O 144: -2.57 3.34 1.77; In 43: -3.88 1.97 0.77; O 101: -3.04 0.06 1.41; O 151: -0.94 -2.71 0.11; O 114: 0.43 1.36 2.66; O 146: 0.58 -1.29 2.69; O 159: -1.57 1.16 -3.25; O 128: -2.86 -0.92 -1.39; In 45: 0.73 -2.99 1.36; Ga 56: -3.97 -0.83 0.08; O 166: -1.86 4.33 -2.64; Zn 66: -0.19 0.19 -4.02; In 26: 1.48 4.12 -1.58; O 138: -0.13 4.02 2.98; O 148: 2.80 -1.61 -2.29", "atoms": [{"line": "O 1s of atom 73", "is": "the most changed O within 4 Å", "neighbours_(and_how_many_O_each_metal_has)": "Zn at 1.96 Å (4 O), In at 2.11 Å (5 O), In at 2.15 Å (4 O), In at 2.40 Å (5 O)", "from_the_defect_Å": 2.64, "in_the_perfect_film": "Zn at 2.00 Å (4 O), In at 2.14 Å (5 O), In at 2.15 Å (5 O), In at 2.36 Å (6 O)", "moved_from_there_Å": 0.12, "initial-state_shift_in_r²SCAN_eV": 0.19, "of_which_the_change_from_the_perfect_film_eV": -0.16, "shift_with_the_hole_eV": {"r²SCAN": 0.07, "LAK": 0.08, "HSE06": 0.05}}, {"line": "Zn 2p of atom 62", "is": "the nearest metal to an H on metal", "neighbours": "O at 1.89, 1.99 and 2.05 Å; H at 1.64 Å; nearest metal In at 3.00 Å", "from_the_defect_Å": 1.64, "in_the_perfect_film": "O at 1.91, 2.02, 2.02 and 2.06 Å; nearest metal In at 3.04 Å", "moved_from_there_Å": 0.31, "initial-state_shift_in_r²SCAN_eV": -0.04, "of_which_the_change_from_the_perfect_film_eV": 0.27, "shift_with_the_hole_eV": {"r²SCAN": -0.35, "LAK": -0.46, "HSE06": -0.37}}, {"line": "In 3d of atom 46", "is": "the nearest metal to an H on metal", "neighbours": "O at 2.10, 2.12, 2.15 and 2.23 Å; H at 1.84 Å; nearest metal In at 3.17 Å", "from_the_defect_Å": 1.84, "in_the_perfect_film": "O at 2.10, 2.15, 2.16, 2.18 and 2.22 Å; nearest metal In at 3.18 Å", "moved_from_there_Å": 0.21, "initial-state_shift_in_r²SCAN_eV": 0.32, "of_which_the_change_from_the_perfect_film_eV": 0.07, "shift_with_the_hole_eV": {"r²SCAN": 0.18, "LAK": 0.15, "HSE06": 0.18}}], "other_atoms_within_4_Å": {"columns": "the atom (and its neighbours), its distance from the defect in Å, its initial-state shift in r²SCAN, and the change in that from the perfect film, in eV", "rows": ["In 13 (5 O and 1 H, was 6 O) 1.93 -0.04 0.41", "In 39 (6 O and 1 H, was 7 O) 2.06 0.10 0.06", "Ga 53 (5 O) 2.47 -0.28 0.00", "O 162 (InGaZn2) 2.56 -0.09 0.00", "O 124 (In4) 2.61 -0.01 0.00", "O 164 (In2Ga) 2.63 -0.52 0.04", "O 110 (In3GaZn, was In3Ga) 2.65 -0.26 0.08", "O 161 (In4) 2.75 -0.07 0.10", "O 144 (In3Ga) 2.77 0.32 -0.10", "In 43 (5 O, was 6 O) 2.80 0.28 0.07", "O 101 (In2Ga) 2.85 0.07 -0.01", "O 151 (InZn2) 2.87 -0.86 -0.12", "O 114 (In2Ga) 3.02 -0.31 -0.07", "O 146 (InGa2, was In2Ga2) 3.04 -0.26 -0.10", "O 159 (In2Zn) 3.14 -0.64 0.12", "O 128 (InGaZn) 3.22 0.37 0.07", "In 45 (6 O) 3.36 -0.55 0.03", "Ga 56 (4 O) 3.76 -0.11 -0.02", "O 166 (In2Ga) 3.76 -0.24 0.07", "Zn 66 (4 O) 3.86 0.06 0.07", "In 26 (5 O) 3.91 0.03 -0.04", "O 138 (In4) 3.93 0.16 0.02", "O 148 (In2Ga2) 3.96 0.24 -0.05"]}, "initial-state_shifts_in_r²SCAN_of_the_cell's_101_O": {"mean_change_from_the_perfect_film_of_the_16_within_4_Å_eV": -0.01, "greatest_eV": {"here": 0.68, "at_the_same_sites_in_the_perfect_film": 0.69}, "number_over_+0.8_eV": {"here": 0, "at_the_same_sites_in_the_perfect_film": 0}}, "mean_seconds_for_one_hole_on_16_vCPUs,_with_the_last_two_starting_from_r²SCAN's_orbitals": {"the start in PBEsol": 298, "r²SCAN": 401, "LAK": 524, "HSE06": 2923}, "run_times": ["r²SCAN ground state, with core levels and field gradients, in VASP, 2 runs (174 to 175 atoms): 690 to 996 s each on 16 vCPUs (AMD EPYC, Intel Xeon).", "single points with a core hole in r²SCAN, then LAK, then HSE06, in VASP, 3 runs (175 atoms): 3,888 to 4,397 s each on 16 vCPUs (AMD EPYC, Intel Xeon).", "LAK ground state, with core levels and field gradients, in VASP (175 atoms): 1,162 s on 16 vCPUs (AMD EPYC).", "HSE06 ground state, with core levels and field gradients, in VASP (175 atoms): 3,120 s on 16 vCPUs (Intel Xeon)."]}